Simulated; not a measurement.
{"formula": "Mg(VO)4(PO4)4", "space_group": "P1", "property": "magnetic ordering temperature, exchange couplings and magnons", "method": {"name": "r²SCAN+U (U = 1 eV on V) fit to collinear orders' energies, with a classical Monte Carlo", "program": "The DFT code and UppASD 6.0.2", "known_error": "On oxides and fluorides with a U it was mostly too low, and came within a quarter of the measured ordering temperature for 7 of 9 in our first test but only 1 of 11 in a second, where it gave 0.1 to 2 times the measured one, and it was far too high for a ferromagnetic iodide."}, "notes": ["These values belong to the calculated collinear order, which may well not be the real one, and another order would have others.", "The couplings are from the energies of collinear orders, with the relaxed crystal held. 23 runs were made, in cells of up to 58 atoms. The k-meshes have 36 to 72 points.", "The Curie–Weiss temperature is much rougher than an ordering temperature, and can have the wrong sign where couplings compete.", "A coupling's neighbours are the number of such pairs that an atom of its first site has, on average.", "With the same couplings, quantum spins S would have mean-field and Curie–Weiss temperatures (S + 1)/S times as large as these classical ones.", "With a U the couplings and magnons may still be too strong. Classical spins order too low, which can hide that in the temperature.", "An element's sites are numbered as they come in the structure.", "The remaining notes are on the crystal's structure and ground state.", "r²SCAN+U can choose the wrong magnetic order, or give one to a crystal that really has none.", "A U can give moments to a compound with one d electron that really has none, as it does the metal SrVO₃, and VO₂, whose ions really pair."], "caution": "Some of these results are doubtful; see the notes after them.", "values": {"curie_temperature_K": 0.92, "mean_field_temperature_K": 5.7, "curie_weiss_temperature_K": 5.6, "model_keeps_the_order": true, "magnon_bandwidth_meV": 5.5, "mean_spins_with_what_they_induce_μB": {"V1": 1.0, "V2": 1.0}, "chief_couplings": [{"pair": "V1–V2", "distance_Å": 3.4, "neighbours": 1, "J_meV": 0.96}, {"pair": "V1–V2", "distance_Å": 5.31, "neighbours": 1, "J_meV": 0.06}, {"pair": "V1–V2", "distance_Å": 5.44, "neighbours": 1, "J_meV": 0.35}, {"pair": "V1–V2", "distance_Å": 6.06, "neighbours": 1, "J_meV": -0.05}, {"pair": "V1–V1", "distance_Å": 5.13, "neighbours": 2, "J_meV": -0.11}, {"pair": "V1–V1", "distance_Å": 7.33, "neighbours": 2, "J_meV": 0.03}, {"pair": "V2–V2", "distance_Å": 5.13, "neighbours": 2, "J_meV": 0.17}, {"pair": "V2–V2", "distance_Å": 7.31, "neighbours": 2, "J_meV": 0.02}]}, "structure": {"cell": {"a": 5.126, "b": 7.307, "c": 10.164, "alpha": 68.33, "beta": 78.78, "gamma": 69.69}, "sites": [["Mg", "1a", -0.0776, 0.0464, -0.0059], ["V", "1a", 0.2203, 0.5433, 0.1799], ["V", "1a", 0.2727, 0.3109, 0.9368], ["V", "1a", 0.3454, 0.0789, 0.6661], ["V", "1a", 0.8104, 0.7857, 0.4414], ["P", "1a", 0.5441, 0.858, 0.1683], ["P", "1a", 0.6922, 0.3714, 0.6622], ["P", "1a", 0.8605, 0.2553, 0.2349], ["P", "1a", 0.9611, 0.7848, 0.7329], ["O", "1a", 0.0525, 0.625, 0.3803], ["O", "1a", 0.1486, 0.8796, 0.7726], ["O", "1a", 0.0761, 0.3126, 0.2832], ["O", "1a", 0.2247, 0.1504, 0.868], ["O", "1a", 0.3118, 0.4974, 0.0292], ["O", "1a", 0.3073, 0.8091, 0.1296], ["O", "1a", 0.4473, 1.0139, 0.528], ["O", "1a", 0.4894, 0.3078, 0.608], ["O", "1a", 0.5298, 0.8176, 0.328], ["O", "1a", 0.5188, 0.0883, 0.0844], ["O", "1a", 0.6429, 0.3087, 0.8262], ["O", "1a", 0.5716, 0.3957, 0.2601], ["O", "1a", 0.6562, 0.9043, 0.7699], ["O", "1a", 0.6445, 0.6051, 0.5946], ["O", "1a", 0.841, 0.7527, 0.113], ["O", "1a", 0.8739, 0.0272, 0.3171], ["O", "1a", 0.9977, 0.8111, 0.5742], ["O", "1a", 0.9928, 0.2633, 0.6188], ["O", "1a", 0.9371, 0.2641, 0.0774], ["O", "1a", 1.0258, 0.5586, 0.8194]], "relaxed_in": "r²SCAN+U (U = 1 eV on V)", "starting_structure": "a calculated one from the Materials Project"}, "ground_state": {"method": "r²SCAN+U", "program": "dft", "energy_above_hull_meV_per_atom": 34, "magnetic_order": "ferromagnetic", "kind_of_order_is_decided_in_this_method": false}, "notes_on_the_results": {"notes": ["They are fitted to E = −Σ J e·e over pairs of unit vectors, so a positive J favours parallel spins. There are 11 couplings, out to 7.3 Å, which take in those of longer bonds. Of the couplings, 3 are too small to tell from none, and taken as none. The fit has no separate term for one bond within that reach, at 6.79 Å, so its coupling is either missing or taken in by others. The fit misses the energies by 0.01 meV per spin, where those energies span 1.4 meV per spin.", "All of one atom's couplings add up to: V1 +1.16, V2 +1.71 meV.", "In the model this order is stable against every small turn, so no spiral, canting or other order lies lower.", "In one direction its order has next to no stiffness, since its layers or chains are hardly coupled or since couplings cancel, and a lone layer or chain of such spins never quite orders. So the Monte Carlo's figure is only an estimate: the temperature at which the order spreads across the finite sample that was simulated, or across one of its layers. Whether and where the real crystal orders would depend on its anisotropy and on quantum fluctuations, which are left out.", "The magnons are from linear spin-wave theory without anisotropy, and some spins twist almost freely, at least in one direction, so no stiffness is given for the long waves.", "The remaining notes are on the crystal's structure and ground state.", "The crystal's relaxation moved far from the starting structure.", "The magnetic order is undecided, since the lowest states are too close to rank with confidence."]}, "run_times": {"this_property": ["r²SCAN+U single point, 23 runs (spin-polarised): from 33 s (29 atoms, 72 k-points) to 1.7 min (58 atoms, 36 k-points) on 16 vCPUs (AMD EPYC), summing to 25 min.", "UppASD, classical Heisenberg Monte Carlo temperature scan with the model's ground state and spin waves (2 spins and 8 couplings per cell, supercells of some thousands of spins): 29 s on 16 vCPUs (AMD EPYC).", "Together these used 6.8 vCPU-hours."]}}